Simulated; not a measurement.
{"formula": "MgGaAlSe4", "space_group": "I-4", "property": "effective masses", "method": {"name": "r²SCAN+rVV10 without spin–orbit coupling or phonons, as the bare bands' conductivity masses, averaged over each edge's carriers at 300 K", "program": "The DFT code and BoltzTraP2 26.3.1", "known_error": "In our tests against HSE06 with spin–orbit coupling, r²SCAN's mean masses were 8% off for the electrons of 12 semiconductors and 13% off for the holes of nine, which were mostly too light."}, "notes": ["A carrier's mass is the harmonic mean over directions.", "The distance to the next band is the least at one k-point, among the states within 0.1 eV of the edge.", "The remaining notes are on the crystal's structure and ground state.", "The gap in r²SCAN+rVV10 is typically 20 to 30% too narrow, by our tests."], "structure": {"cell": {"a": 5.734, "c": 10.713}, "sites": [["Mg", "2a", 0, 0, 0], ["Ga", "2c", 0, 0.5, 0.25], ["Al", "2b", 0, 0, 0.5], ["Se", "8g", 0.2318, 0.2414, 0.6338]], "relaxed_in": "r²SCAN+rVV10", "starting_structure": "a calculated one from the Open Quantum Materials Database"}, "values": {"electron_mass_mₑ": 0.26, "electron_masses_by_direction_mₑ": {"in the ab plane": 0.24, "along c": 0.31}, "electron_density_of_states_mass_mₑ": 0.25, "effective_density_of_conduction_states_at_300_K_per_cm3": 3.1e+18, "conduction_bottom_at": "Γ", "distance_to_the_next_conduction_band_eV": 0.27, "hole_mass_mₑ": 1.2, "hole_masses_by_direction_mₑ": {"in the ab plane": 1.3, "along c": 1.1}, "hole_density_of_states_mass_mₑ": 2.4, "effective_density_of_valence_states_at_300_K_per_cm3": 9.3e+19, "valence_top_at": "Γ", "distance_to_the_next_valence_band_eV": 0.01}, "ground_state": {"method": "r²SCAN+rVV10", "program": "dft", "energy_above_hull_meV_per_atom": 1, "magnetic_order": "none"}, "run_times": {"this_property": ["r²SCAN+rVV10 single point with band energies (7 atoms, 4×4×4 k-mesh, bands at 48 k-points): 16 s on 4 vCPUs (AMD EPYC).", "r²SCAN+rVV10 single point with band energies, 5 runs (7 atoms, 4×4×4 k-mesh): from 10 s (bands at 196 k-points) to 18 s (bands at 287 k-points) on 16 vCPUs (AMD EPYC), summing to 69 s.", "BoltzTraP2, band interpolation and Boltzmann transport (7 atoms, 5 bands, 758 irreducible k-points): 27 s on 4 vCPUs (Intel Xeon).", "Together these used 21 vCPU-minutes."]}}